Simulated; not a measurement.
{"formula": "Ni5Pt7", "space_group": "Pm", "property": "orbital make-up of the electronic states", "method": {"name": "r²SCAN, with Löwdin's projections of the states", "program": "our DFT code", "known_error": "In our tests on 61 crystals, our DFT code and VASP agreed within 0.05 eV on a centre and 1 point on a share nine times in ten, but another choice of orbitals often changes a share by 10 to 60% of itself, and typically moves a centre by 0.1 eV, or by 0.3 for an early metal's d and 0.7 for a metal's p."}, "notes": ["Our DFT code projects the states on free atoms' orbitals, made orthogonal by Löwdin's method, and our own script averages over energy, so counts and shares are approximate.", "A shell's centre is the mean energy of the middle 80% of its filled states, over all its element's atoms, and its marks are the means around their 10% and 90% points. Its count includes its share of the bonds, so a formally empty shell has one too.", "Energies are from the Fermi level, and states are counted down to −12 eV. A shell may have gaps between its marks, so its centre is a mean and needn't be a level. Weight in a distant band can pull a mark far out, and the centre too.", "Densities of states are of both spins, and are converged to about 5%, except beside narrow peaks and in dips. Those at the Fermi level are averaged over about 0.1 eV, so beside a steep edge they take in its tail.", "The rest of the states lies in shells that aren't named, such as most elements' outer s, or in no orbital, as between the atoms. Most metals' empty p shells aren't projected on, so their neighbours' counts and shares take in part of that weight.", "These states are calculated without spin–orbit coupling, which would split Pt 5d.", "The remaining notes are on the crystal's structure and ground state.", "r²SCAN can give a metal moments that are too large, or that the real one lacks, and can choose the wrong order."], "structure": {"cell": {"a": 6.528, "b": 2.717, "c": 9.239, "beta": 90.83}, "sites": [["Ni", "1a", 0, 0, 0], ["Ni", "1a", 0.3274, 0, 0.3209], ["Ni", "1a", 0.655, 0, 0.168], ["Ni", "1b", 0.3366, 0.5, 0.087], ["Ni", "1b", 0.9999, 0.5, 0.7605], ["Pt", "1a", 0.316, 0, 0.847], ["Pt", "1a", 0.6743, 0, 0.6757], ["Pt", "1a", 0.9943, 0, 0.498], ["Pt", "1b", 0.3283, 0.5, 0.582], ["Pt", "1b", 0.6484, 0.5, 0.4005], ["Pt", "1b", 0.6728, 0.5, 0.9362], ["Pt", "1b", 1.006, 0.5, 0.2339]], "relaxed_in": "r²SCAN", "starting_structure": "a calculated one from the Alexandria database"}, "values": {"filled_shells": {"Ni 3d": {"electrons_per_atom": 8.7, "centre_eV": -2.25, "lower_mark_eV": -4.4, "upper_mark_eV": -0.7}, "Pt 5d": {"electrons_per_atom": 9.0, "centre_eV": -3.54, "lower_mark_eV": -6.1, "upper_mark_eV": -0.8}}, "states_at_the_fermi_level_per_eV_per_atom": 0.79, "mean_states_per_eV_per_atom_in_ranges_from_the_fermi_level": {"−1.5 to 0 eV": 1.48, "−0.3 to 0 eV": 0.95, "0 to 0.3 eV": 0.73, "0 to 1.5 eV": 0.62}, "shares_at_the_fermi_level_percent": {"Pt 5d": 51, "Ni 3d": 39, "the rest": 10}, "states_at_the_fermi_level_per_eV_per_atom_of_its_element": {"Ni 3d": 0.74, "Pt 5d": 0.69}}, "ground_state": {"method": "r²SCAN", "program": "our DFT code", "energy_above_hull_meV_per_atom": 48, "magnetic_order": "ferromagnetic"}, "notes_on_the_results": {"notes": ["Within 1.5 eV of the Fermi level the density of states, per eV and atom and averaged over about 0.1 eV, is highest (2.02) at the lower end of that range. Within 1.5 eV of the Fermi level it is lowest (0.28) at the upper end of that range."]}, "run_times": {"this_property": ["Our DFT code, r²SCAN single point with density of states (12 atoms, 312 k-points, 1,680-point k-mesh for the density of states, spin-polarised): 8.8 min on 16 vCPUs (Intel Xeon)."]}}